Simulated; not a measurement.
{"material": "amorphous N₂₈Ti₂₈Mg₂₃Cu₂₁", "nominal_atomic_percent": {"Cu": 21.0, "Mg": 23.0, "N": 28.0, "Ti": 28.0}, "how_its_cells_were_made": "The learned potential PET-MAD-S 1.6 cooled 6 melts of about 100 atoms (starting temperature 2800 to 3100 K) at 61 to 570 K/ps, with its pressure corrected to DFT's, to 45% of their starting temperature, and then to 300 K in a few ps. VASP, in r²SCAN at one k-point, without spin, then relaxed each glass's atoms and volume at 0 K. Springs keep nitrogen atoms from pairing while a cell is hot, so a real melt might lose that nitrogen as gas. So fast a quench leaves more disorder than a real glass has, and the composition may really crystallise or unmix.", "caution": "Some of these results are doubtful; see the notes after them.", "cell": "Number 6 of 6. One cell's values scatter about the glass's.", "atoms_in_the_cell": {"Cu": 21, "Mg": 23, "N": 29, "Ti": 28}, "structure": {"method": "A learned potential's quench, relaxed in r²SCAN by VASP.", "cubic_cell_side_angstrom": 11.084, "positions_angstrom": {"Cu": [[3.85, 1.97, 10.4], [5.08, 0.02, 9.54], [4.65, 8.96, 4.35], [9.66, 8.12, 0.64], [1.46, 8.56, 9.49], [0.19, 4.91, 9.38], [2.98, 7.63, 0.24], [10.05, 9.45, 2.86], [3.42, 10.36, 0.15], [5.82, 10.33, 2.88], [1.87, 6.77, 2.3], [2.22, 6.14, 9.63], [6.94, 8.64, 5.43], [0.63, 0.09, 2.53], [3.76, 4.22, 8.92], [10.59, 7.06, 2.62], [10.07, 5.79, 7.05], [4.84, 7.98, 6.5], [3.61, 8.74, 2.22], [3.81, 6.32, 7.81], [0.45, 6.46, 0.26]], "Mg": [[1.12, 2.54, 3.71], [4.97, 5.91, 10.48], [7.58, 7.65, 2.92], [8.71, 4.82, 3.16], [5.82, 4.91, 7.4], [7.65, 0.86, 9.75], [8.01, 5.77, 5.76], [6.35, 3.44, 9.85], [9.59, 8.25, 5.22], [8.98, 3.77, 8.17], [8.07, 10.22, 1.28], [3.06, 6.8, 4.88], [5.33, 1.14, 1.24], [5.67, 8.93, 0.42], [2.85, 9.69, 6.28], [6.96, 7.96, 7.98], [1.25, 8.8, 3.91], [10.16, 7.3, 9.2], [4.53, 1.95, 7.81], [3.08, 0.02, 2.99], [4.72, 6.43, 2.59], [4.15, 8.57, 9.04], [1.06, 9.12, 0.99]], "N": [[8.08, 3.11, 1.89], [0.71, 0.9, 9.81], [6.8, 0.84, 5.22], [10.57, 2.91, 0.8], [1.2, 10.95, 6.9], [0.35, 2.16, 5.77], [4.07, 5.16, 4.18], [4.41, 4.82, 1.25], [1.98, 3.39, 1.86], [5.96, 7.64, 9.82], [1.68, 5.4, 5.85], [9.16, 0.46, 0.09], [7.83, 3.72, 4.86], [2.63, 3.12, 7.4], [10.74, 7.63, 6.96], [9.28, 1.28, 3.94], [7.02, 5.08, 11.08], [11.01, 3.11, 8.57], [6.72, 5.65, 2.97], [3.99, 0.48, 6.26], [9.66, 10.58, 8.28], [6.52, 0.51, 8.0], [8.35, 2.85, 9.91], [10.68, 4.05, 3.67], [5.25, 3.26, 6.11], [8.9, 2.01, 6.95], [5.51, 2.87, 3.12], [2.97, 2.56, 4.53], [7.65, 8.23, 0.93]], "Ti": [[7.08, 2.49, 6.33], [7.37, 2.16, 3.52], [2.88, 4.27, 0.3], [10.75, 1.23, 7.59], [9.65, 2.86, 5.17], [6.3, 4.23, 1.71], [4.86, 1.74, 4.78], [10.85, 0.31, 4.92], [0.14, 5.61, 4.65], [1.79, 2.57, 9.12], [1.39, 6.87, 7.25], [9.58, 1.5, 1.88], [8.75, 4.03, 0.32], [8.12, 10.68, 4.24], [2.26, 1.48, 6.17], [0.24, 4.4, 1.81], [10.44, 10.51, 10.14], [2.1, 10.96, 8.91], [5.93, 4.45, 4.44], [5.69, 10.7, 6.51], [3.69, 3.65, 2.95], [1.33, 1.82, 0.75], [7.5, 6.96, 10.65], [10.19, 2.14, 10.19], [0.78, 3.85, 6.91], [11.07, 9.5, 7.38], [8.36, 0.08, 6.92], [3.38, 4.12, 5.79]]}}, "density": {"method": "The volume that VASP's r²SCAN gave after the learned potential's quench.", "known_error": "Against 31 measured amorphous metals it was 3% high on average, and its root-mean-square error in a change was 9%.", "g_per_cm3": 4.44}, "resistivity": {"method": "Calculated by the Kubo–Greenwood formula, in r²SCAN without spin, by our plane-wave PAW DFT code, at 500 eV on a shifted 3×3×3 mesh. The formula's delta function is broadened to a half-width of 0.1 eV at 1/e of its height. The conductivity is averaged over the axes. The structure is VASP's relaxed one, with no thermal motion, so the temperature enters only by the Fermi function. Spin–orbit coupling, localisation beyond the cell, and a real sample's impurities, voids and surfaces are left out.", "known_error": "It narrowly missed our bar on 93 measured amorphous metals with under 40% of Mn, Fe and Co. It was about 10% low on average, and the root-mean-square error of the logarithm was 26% (32% among films), against 53% for one constant. By a split made afterwards, the 71 that are based on transition metals give 21% against 28%, with 83% of clearly different pairs in the right order, where our bar is 85%. All ten that measure over 300 µΩ cm came out at 0.4 to 0.7 of that. Only one of the 93 held nitrogen, and none was a boride or phosphide of an early transition metal.", "cautions": ["Some of these results are doubtful; see the notes after them."], "at_300_k_microohm_cm": 263.0, "at_other_broadenings_microohm_cm": {"0.05 eV": 309.0, "0.2 eV": 250.0, "0.4 eV": 239.0}, "notes_on_the_results": {"cautions": ["In this cell, Bragg reflections are stronger than in most of our glasses, and such partial order can lower the resistivity.", "In this cell, the program found no broadening at which the conductivity is level at 300 K.", "The ten checked alloys that were calculated at over 200 µΩ cm came out at 0.5 to 1.4 of their measured values, and mostly too low."]}}, "density_of_states": {"method": "Our sums over the same levels, in r²SCAN without spin, by our plane-wave PAW DFT code, each broadened by exp(−x²/s²) with s = 0.15 eV, and counting both spins.", "known_error": "It wasn't checked against measurements. A measured Sommerfeld coefficient is larger than the bare one, by the electrons' coupling to vibrations and spins.", "at_the_fermi_level_per_ev_and_atom": 0.41}, "notes_on_the_results": {"caution": ["Some or all of this alloy's cells have partly unmixed, into domains about as wide as a cell. So the values can depend on the cell's size, and needn't be a uniform glass's."]}, "run_times": ["r²SCAN ground state and Kubo–Greenwood sums in our DFT code (101 atoms): 153 s on 16 vCPUs (AMD EPYC)."]}